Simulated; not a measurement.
{"formula": "Ba2PtF6", "space_group": "Cmce", "property": "spin–orbit splittings at the band edges", "method": {"name": "r²SCAN with spin–orbit coupling", "program": "dft", "known_error": "In our tests on 11 semiconductors with no atom heavier than tellurium, r²SCAN's split-off energies were typically 5% under the measured ones (in Carrier and Wei, arXiv:cond-mat/0403409), while its gaps are usually too narrow, and its spin splittings have had only one test against measurement (Sakano et al., arXiv:1205.3005)."}, "notes": ["The bands, and so the gap, were made self-consistent with spin–orbit coupling, with no atom moved.", "The crystal has an inversion, which with time reversal keeps every level twofold, so no band's spins are split.", "Coordinates of k are in the reciprocal axes of the conventional cell.", "The remaining notes are on the crystal's structure and ground state.", "In our tests on compounds of Rh, Ir, Pd, Pt or Au with oxygen or a halogen, the gap in r²SCAN was typically 30 to 50% narrower than HSE06's, which may itself be too wide.", "With spin–orbit coupling a gap in r²SCAN is usually too narrow, so it needn't be nearer the real one than the gap without."], "structure": {"cell": {"a": 16.943, "b": 6.256, "c": 6.25}, "sites": [["Ba", "8d", 0.3393, 0, 0], ["Pt", "4a", 0, 0, 0], ["F", "8e", 0.25, 0.2428, 0.25], ["F", "16g", 0.0852, 0.1538, 0.8458]], "relaxed_in": "r²SCAN", "starting_structure": "a guess, made by putting other elements into another crystal's structure, and relaxing or resizing it with learned potentials"}, "values": {"r²SCAN_gap_without_the_coupling_eV": 3.03, "r²SCAN_gap_with_the_coupling_eV": 2.74, "valence_top_at": "zone-boundary point k = (0.5, 0.5, 0.5)", "conduction_bottom_at": "zone-boundary point k = (0.5, 0.5, 0.5)", "valence_spin_splitting_meV": 0, "valence_spin_splitting_coefficient_α_eV_Å": 0, "conduction_spin_splitting_meV": 0, "conduction_spin_splitting_coefficient_α_eV_Å": 0}, "ground_state": {"method": "r²SCAN", "program": "dft", "energy_above_hull_meV_per_atom": 72, "magnetic_order": "none"}, "notes_on_the_results": {"notes": ["Without the coupling, neither edge is a threefold level that lies clear of the other bands, so no split-off energy is given."]}, "run_times": {"this_property": ["r²SCAN+SOC single point with band energies (18 atoms, 36 k-points, with a search for the band edges over many further k-points): 21 s on 16 vCPUs (AMD EPYC)."]}}